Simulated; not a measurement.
{"formula": "KFe(CO3)(PO4)", "space_group": "P2_1", "property": "magnetic ordering temperature, exchange couplings and magnons", "method": {"name": "r²SCAN+U (U = 2.5 eV on Fe) fit to collinear orders' energies, with a classical Monte Carlo", "program": "The DFT code and UppASD 6.0.2", "known_error": "On oxides and fluorides with a U it was mostly too low, and came within a quarter of the measured ordering temperature for 7 of 9 in our first test but only 1 of 11 in a second, where it gave 0.1 to 2 times the measured one, and it was far too high for a ferromagnetic iodide."}, "notes": ["These values belong to the calculated collinear order, which may well not be the real one, and another order would have others.", "The couplings are from the energies of collinear orders, with the relaxed crystal held. 16 runs were made, in cells of up to 44 atoms. The k-meshes have 24 to 48 points.", "The model leaves out anisotropy, which can hold a collinear order against a small gain.", "The Curie–Weiss temperature is much rougher than an ordering temperature, and can have the wrong sign where couplings compete.", "A coupling's neighbours are the number of such pairs that an atom of its first site has, on average.", "With the same couplings, quantum spins S would have mean-field and Curie–Weiss temperatures (S + 1)/S times as large as these classical ones.", "With a U the couplings and magnons may still be too strong. Classical spins order too low, which can hide that in the temperature.", "The remaining notes are on the crystal's structure and ground state.", "In our tests on oxides, the gap in r²SCAN with a U missed measured ones by 0.5 eV on average, and was about as often too wide as too narrow.", "r²SCAN+U can choose the wrong magnetic order, or give one to a crystal that really has none."], "caution": "Some of these results are doubtful; see the notes after them.", "structure": {"cell": {"a": 5.17, "b": 6.394, "c": 10.278, "beta": 91.71}, "sites": [["K", "2a", 0.244, 0, 0.2697], ["Fe", "2a", 0.2081, 0.8833, 0.8697], ["C", "2a", 0.2853, 0.8758, 0.632], ["P", "2a", 0.2822, 0.3775, 0.9394], ["O", "2a", 0.0578, 0.872, 0.6796], ["O", "2a", 0.1326, 0.3735, 0.0662], ["O", "2a", 0.2155, 0.1889, 0.8537], ["O", "2a", 0.2208, 0.5698, 0.8553], ["O", "2a", 0.3253, 0.8757, 0.5141], ["O", "2a", 0.4246, 0.8788, 0.0239], ["O", "2a", 0.4686, 0.8778, 0.7201]], "relaxed_in": "r²SCAN+U (U = 2.5 eV on Fe)", "starting_structure": "a calculated one from the Materials Project"}, "values": {"neel_temperature_K": null, "mean_field_temperature_K": null, "curie_weiss_temperature_K": -71, "model_keeps_the_order": false, "magnon_bandwidth_meV": null, "mean_spins_with_what_they_induce_μB": {"Fe": 4.0}, "chief_couplings": [{"pair": "Fe–Fe", "distance_Å": 4.73, "neighbours": 2, "spins": "half opposed", "J_meV": -0.62}, {"pair": "Fe–Fe", "distance_Å": 5.1, "neighbours": 2, "spins": "half opposed", "J_meV": -2.96}, {"pair": "Fe–Fe", "distance_Å": 5.17, "neighbours": 2, "spins": "parallel", "J_meV": 0.31}, {"pair": "Fe–Fe", "distance_Å": 6.39, "neighbours": 2, "spins": "opposed", "J_meV": -6.07}, {"pair": "Fe–Fe", "distance_Å": 8.22, "neighbours": 2, "spins": "opposed", "J_meV": 0.1}]}, "ground_state": {"method": "r²SCAN+U", "program": "dft", "energy_above_hull_meV_per_atom": 85, "magnetic_order": "antiferromagnetic"}, "notes_on_the_results": {"notes": ["They are fitted to E = −Σ J e·e over pairs of unit vectors, so a positive J favours parallel spins. There are 7 couplings, out to 8.9 Å, which take in those of longer bonds. Of the couplings, 2 are too small to tell from none, and taken as none. The fit has no separate term for 2 bonds within that reach, the shortest at 8.22 Å, so their couplings are either missing or taken in by others. The fit misses the energies by 0.01 meV per spin, where those energies span 16 meV per spin.", "All of one atom's couplings add up to: Fe +12.6 meV. In such a sum each counts as positive where it favours this order. In the model, parallel spins lie 16 meV per spin above this order, with the structure held.", "Cooled in UppASD, the model ends in a spiral or canted state, 0.27 meV per spin below this order. That gain is 4.1% of the cooled state's energy. In that state the Fe–Fe pairs at 5.10 Å that are parallel in this order have a mean cosine of −0.14, and the Fe–Fe pairs at 5.10 Å that are opposed in this order have a mean cosine of −0.14.", "In a classical Monte Carlo (UppASD) the cooled state orders at 11 K, against 50 K in mean field. Since that state isn't the collinear order that was calculated, neither of its temperatures is given as a value. In one direction its order has next to no stiffness, since its layers or chains are hardly coupled or since couplings cancel, and a lone layer or chain of such spins never quite orders. So the Monte Carlo's figure is only an estimate: the temperature at which the order spreads across the finite sample that was simulated, or across one of its layers. Whether and where the real crystal orders would depend on its anisotropy and on quantum fluctuations, which are left out.", "The remaining notes are on the crystal's structure and ground state.", "The crystal's relaxation moved far from the starting structure.", "Started from a learned potential's guess instead, DFT relaxes the crystal into another form, with space group P-1 and 13.18 Å³ per atom, which is 18 meV per atom lower, and which the energy above the hull doesn't count.", "Another structure of this formula, one from the Materials Project in space group P2_1 too, with much the same sites but 12% smaller in volume, lies 10 meV per atom below the crystal."]}, "run_times": {"this_property": ["r²SCAN+U single point, 16 runs (spin-polarised): from 14 s (44 atoms, 24 k-points) to 91 s (44 atoms, 36 k-points) on 16 vCPUs, summing to 12 min.", "UppASD, classical Heisenberg Monte Carlo temperature scan with the model's ground state (4 spins and 20 couplings per cell, supercells of some thousands of spins): 81 s on 16 vCPUs (AMD EPYC).", "Together these used 3.6 vCPU-hours."]}}